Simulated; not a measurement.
{"formula": "Sr4BiSbO", "space_group": "I4mm", "property": "effective masses", "method": {"name": "r²SCAN+rVV10 without spin–orbit coupling or phonons, as the bare bands' conductivity masses, averaged over each edge's carriers at 300 K", "program": "The DFT code and BoltzTraP2 26.3.1", "known_error": "Without spin–orbit coupling, masses in compounds of Tl, Pb, Bi, Po or At can be far off, and in our tests on two lead chalcogenides were about four times the measured ones or more."}, "notes": ["A carrier's mass is the harmonic mean over directions.", "The distance to the next band is the least at one k-point, among the states within 0.1 eV of the edge.", "Spin–orbit coupling on its heavy atoms can change the masses markedly.", "Coordinates of k are in the reciprocal axes of the conventional cell.", "The remaining notes are on the crystal's structure and ground state.", "Without spin–orbit coupling, the gap in r²SCAN+rVV10 of a compound of Pb, Bi or Po can be far wider than the real one, as it is in PbTe and Bi₂Te₃.", "With spin–orbit coupling a gap in r²SCAN+rVV10 is usually too narrow, so it needn't be nearer the real one than the gap without."], "values": {"electron_mass_mₑ": 0.26, "electron_masses_by_direction_mₑ": {"in the ab plane": 0.2, "along c": 0.92}, "electron_density_of_states_mass_mₑ": 0.31, "effective_density_of_conduction_states_at_300_K_per_cm3": 4.3e+18, "conduction_bottom_at": "zone-boundary point k = (0, 0, 1)", "distance_to_the_next_conduction_band_eV": 0.3, "hole_mass_mₑ": 0.42, "hole_masses_by_direction_mₑ": {"in the ab plane": 0.3, "along c": 2.3}, "hole_density_of_states_mass_mₑ": 0.98, "effective_density_of_valence_states_at_300_K_per_cm3": 2.4e+19, "valence_top_at": "Γ", "distance_to_the_next_valence_band_eV": 0.0}, "structure": {"cell": {"a": 4.967, "c": 17.503}, "sites": [["Sr", "2a", 0, 0, 0], ["Sr", "2a", 0, 0, 0.3391], ["Sr", "4b", 0, 0.5, 0.1612], ["Bi", "2a", 0, 0, 0.8021], ["Sb", "2a", 0, 0, 0.5263], ["O", "2a", 0, 0, 0.1493]], "relaxed_in": "r²SCAN+rVV10", "starting_structure": "a calculated one, made by putting other elements into a structure from the Materials Project or the Crystallography Open Database and relaxing it with the learned potential PET-OMat"}, "ground_state": {"method": "r²SCAN+rVV10", "program": "dft", "energy_above_hull_meV_per_atom": 0, "magnetic_order": "none"}, "notes_on_the_results": {"notes": ["Two bands meet at the valence top."]}, "run_times": {"this_property": ["r²SCAN+rVV10 single point with band energies, 3 runs (7 atoms, 75 k-points): from 11 s (bands at 1 k-point) to 30 s (bands at 75 k-points) on 4 vCPUs, summing to 55 s.", "r²SCAN+rVV10 single point with band energies, 4 runs (7 atoms, 75 k-points): from 12 s (bands at 320 k-points) to 15 s (bands at 118 k-points) on 16 vCPUs (AMD EPYC), summing to 53 s.", "BoltzTraP2, band interpolation and Boltzmann transport (7 atoms, 5 bands, 447 irreducible k-points): 14 s on 4 vCPUs (AMD EPYC).", "Together these used 19 vCPU-minutes."]}}